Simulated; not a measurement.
{"formula": "Hf2(CN2)N2", "space_group": "P-3m1", "property": "point defect", "of": {"defect": "Nb on Hf's site"}, "method": {"name": "r²SCAN supercell at one k-point, searched from several starting structures in PBEsol, relaxed in VASP, given its energies by single points in our DFT code, corrected for its size, and set against HSE06's band edges", "program": "VASP 6.6.1 for the supercells' structures, with our DFT code for their energies, our DFT code for the band edges and the permittivity, and pydefect 0.10.1 for the correction", "known_error": "Twenty donors' levels were 0.15 eV from measured ones on average, but the seven deeper than 0.1 eV were 0.4 off and the worst 1.4; formation energies were 0.5 eV off for Schottky and Frenkel pairs, nearly all in halides, and a like calculation of neutral oxygen vacancies was 0.8 eV off. All those tests but the oxygen vacancies' had VASP's energies for the supercells, and not our DFT code's. The cells weren't relaxed again in our DFT code, which would usually change the energies only slightly. A capture's relaxation and emission peak are more sensitive to that."}, "notes": ["Charges from +1 to −3 were calculated, in a supercell of 63 atoms whose images lie 10.1 Å apart. There, at one mean-value k-point, away from Γ, VASP relaxed 21 defect structures with PBEsol, and then, with r²SCAN, the best at each charge that the defect held. A relaxation stops, often at its first step in the second functional, once it is predicted to gain under 4 meV more in the first or 8 meV in the second, and that gain is counted. One that runs out of steps may have up to 50 meV left. The size correction (after Kumagai and Oba) uses a static permittivity of 16.9 to 18.3 by axis.", "The remaining notes are on the crystal's structure and ground state.", "The gap in r²SCAN is typically 20 to 30% too narrow, by our tests."], "caution": "Some of these results are doubtful; see the notes after them.", "structure": {"cell": {"a": 3.515, "c": 8.04}, "sites": [["Hf", "2d", "1/3", "2/3", 0.3358], ["C", "1a", 0, 0, 0], ["N", "2c", 0, 0, 0.1524], ["N", "2d", "1/3", "2/3", 0.6057]], "relaxed_in": "r²SCAN", "starting_structure": "a calculated one, made by putting other elements into a structure from the Materials Project or the Crystallography Open Database and relaxing it with the learned potential PET-OMat"}, "values": {"host_band_gap_eV": 3.54, "stable_charges": [1, 0, -1, -3], "transition_levels": [{"charges": "+1/0", "above_valence_band_eV": 2.86, "below_conduction_band_eV": 0.68}, {"charges": "0/-1", "above_valence_band_eV": 3.07, "below_conduction_band_eV": 0.47}, {"charges": "-1/-3", "above_valence_band_eV": 3.46, "below_conduction_band_eV": 0.08}], "formation_energy_with_fermi_level_at_valence_band_top_eV": {"+1": -1.46, "0": 1.41, "-1": 4.48, "-3": 11.4}, "formation_energy_with_fermi_level_in_mid_gap_eV": 0.31, "growth_for_these_energies": {"chemical_potentials_from_elements_at_0_K_eV": {"Nb": -2.55, "Hf": -4.06}, "in_equilibrium_with": ["elemental C", "solid Hf₃N₄ from the Materials Project", "solid Nb₅N₆ from the Materials Project"]}, "unpaired_electrons": {"+1": 0, "0": 1, "-1": 2, "-3": 0}, "capture_of_a_carrier": {"charge_before": 0, "captures": "hole", "zero_phonon_line_eV": 2.86, "relaxation_energy_eV": 0.53, "mean_phonon_energy_meV": 82, "huang_rhys_factor": null, "classical_barrier_to_nonradiative_capture_eV": null, "emission_peak_if_radiative_eV": 2.33, "emission_width_at_300_K_eV": 0.51}}, "ground_state": {"method": "r²SCAN", "program": "our DFT code", "energy_above_hull_meV_per_atom": 0, "magnetic_order": "none"}, "notes_on_the_results": {"notes": ["Aligned by the mean electrostatic potential, HSE06's valence-band top lies 0.42 eV below r²SCAN's, and its conduction-band bottom 0.32 eV above r²SCAN's, whose gap is 2.81 eV with the supercell's settings. These values leave out spin–orbit coupling, which hardly changes the ground state's gap. Unless it is said below, a deep level stays put while those edges move, so its depth changes by that edge's shift.", "The formation energies and levels are from single points in our DFT code with r²SCAN, at the same k-point, on the structures that VASP relaxed: the perfect cell's and the defect's at charges of +1, 0, −1, −2 and −3. The elements' energies are our DFT code's too, as the chemical potentials are. The structures, the spins, the orbitals that decide which states count and the relaxation that follows a capture are VASP's. So are r²SCAN's own gap and band edges above.", "The level (−1/−3) takes more than one electron at once (negative U), and there the charge −2 lies 0.61 eV higher.", "At a charge of +1, it has 7 N at 1.99 to 2.58 Å, where Hf had 7 N at 2.08 to 2.51 Å. At a charge of 0, with one unpaired electron and 78% of the atoms' spin on one Nb, it has 7 N at 2.05 to 2.58 Å, where Hf had 7 N at 2.08 to 2.51 Å. At a charge of −1, with two unpaired electrons and 80% of the atoms' spin on one Nb, it has 7 N at 2.15 to 2.50 Å, where Hf had 7 N at 2.08 to 2.51 Å. At a charge of −3, it has 6 N at 2.15 to 2.45 Å and 2 C at 2.25 Å, where Hf had 7 N at 2.08 to 2.51 Å (of which 1 N is now 3.61 Å away), and lies 1.0 Å off the site.", "By these energies the crystal can't form from N₂ at 1000 K and 1 bar (−1.03 eV for N), so the growth that needs the least of that gas is taken, whether or not it is the best.", "At a charge of 0 the defect can capture a hole from the valence-band top, which frees 2.86 eV. The atoms then move, by 1.4 amu^½ Å in mass-weighted distance, and give 0.53 eV to phonons, so the emission peaks at 2.33 eV. Of that relaxation, 0.22 eV is the correction for the cell's size, mostly for the ions' polarisation beyond it. The motion and its forces are only those within the cell. By the forces that set off that motion, the phonons' mean energy is 82 meV. That makes the band 0.49 eV wide at half its height in the cold, and 0.51 eV at 300 K. The classical barrier to capture and the Huang–Rhys factor are too sensitive to the small forces that were left on the initial structure to be given. Any error in HSE06's gap passes into these energies. Stiff modes rule the phonons' mean energy, so a Huang–Rhys factor made from it would be a lower bound. This isn't the light of a transition within Nb's own d or f shells, which wasn't calculated. In our tests in GaN, this method's emission peaks were 0.15 to 0.9 eV too low.", "Where Nb has a partly filled d or f shell, its levels are less sure, since r²SCAN misplaces such a shell. That near the conduction-band bottom, and at so high a charge, (−1/−3) may not lie in the gap at all, given the error of the correction for the cell's size.", "These numbers aren't settled, and are only for information. With the Fermi level at the valence-band top, the formation energy came out at 8.55 eV at a charge of −2.", "With the Fermi level less than 1.46 eV above the valence-band top its energy is below zero, so it would form until it had pushed the Fermi level back.", "The level (−1/−3) lies inside r²SCAN's own conduction band, and would leave the gap if it moved with that edge to HSE06's. The charge 0 is stable by only 0.10 eV, which is within this method's error, so it may not be stable at all. Each charge's spin was chosen at a k-point that splits degenerate levels, and in PBEsol unless another came close there, so a higher one may be the true one. Only the nearest neighbours are listed, so longer bonds may be left out. HSE06 often makes so wide a gap too narrow, by a few tenths of an eV or, in the widest, by over 2 eV, so levels may lie further from one edge or both than is given, and one just inside the true gap may be missed. The edges' error also passes into the formation energies of charged states, and of those with a shallow or localised carrier."]}, "run_times": {"this_property": ["Our DFT code, r²SCAN single point, 7 runs: from 6 s (7 atoms, 144 k-points) to 1.8 min (63 atoms, 1 k-point, spin-polarised) on 4 vCPUs, summing to 5.9 min.", "Our DFT code, HSE06 single point with band energies (7 atoms, 144 k-points, bands at 1 k-point): 23 s on 16 vCPUs (AMD EPYC).", "Our DFT code, r²SCAN single point with band energies (7 atoms, 243 k-points, bands at 4 k-points): 6 s on 4 vCPUs (AMD EPYC).", "Our DFT code, r²SCAN DFPT Γ-point phonons, permittivity and Born charges with their ground state (7 atoms, 144 k-points, further k-points of its own for the field's response): 16 s on 16 vCPUs (AMD EPYC).", "pydefect, finite-size charge corrections, 25 runs: 2 to 3 s each on 4 vCPUs, summing to 60 s.", "Its runs, timed or not, include those on the perfect crystal, and any on an element, but not those behind its hull of competing phases."]}}